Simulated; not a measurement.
{"formula": "Co2SiO4", "space_group": "Pnma", "property": "relaxed structure and ground state", "method": {"name": "AM05", "program": "VASP 6.6.1", "in_general": "The crystal is relaxed with density functional theory in VASP, a plane-wave PAW code, using AM05, a GGA functional, with spin. DFT starts from a learned potential's guess (PET-MAD or PET-OMat) where that lies near the starting structure, and from the starting structure too where the guess goes far. A few collinear magnetic orders are tried wherever a moment survives, and the relaxation keeps the starting symmetry unless such an order lowers it. All this is at 0 K, for perfectly ordered crystals, without zero-point energy, spin–orbit coupling, a Hubbard U or long-range dispersion forces. VASP gives the energies, forces and stresses, and our own optimiser moves the atoms and the cell, with the stress corrected for the finite cutoff.", "caveats": ["The ground state's runs didn't search the filling of the open d or f shell, so a state of lower energy, perhaps with a gap, may have been missed."]}, "caution": "Some of these results are doubtful; see the notes after them.", "values": {"volume_Å3_per_atom": 10.01, "density_g_per_cm3": 4.97, "band_gap_eV": 0.0, "magnetic_order": "antiferromagnetic", "net_spin_moment_μB_per_formula_unit": 0.0, "largest_atomic_spin_moment_μB": 2.39}, "structure": {"cell": {"a": 9.96, "b": 5.815, "c": 4.841}, "sites": [["Co", "4a", 0, 0, 0], ["Co", "4c", 0.2335, 0.25, 0.4925], ["Si", "4c", 0.4083, 0.25, 0.9251], ["O", "4c", 0.0613, 0.25, 0.714], ["O", "4c", 0.409, 0.25, 0.2618], ["O", "8d", 0.1638, 0.5249, 0.2777]], "relaxed_in": "AM05", "starting_structure": "a measured one from the Crystallography Open Database", "before_relaxation": {"space_group": "Pnma", "cell": {"a": 10.3, "b": 6.003, "c": 4.782}, "sites": [["Co", "4a", 0, 0, 0], ["Co", "4c", 0.2235, 0.25, 0.4914], ["Si", "4c", 0.4051, 0.25, 0.9282], ["O", "4c", 0.0513, 0.25, 0.7156], ["O", "4c", 0.408, 0.25, 0.2671], ["O", "8d", 0.1642, 0.5336, 0.2817]]}}, "measured": ["Measured at 300 K: a = 10.300 Å, b = 6.003 Å and c = 4.782 Å (Sazonov et al., Acta Crystallographica B, 2008; COD 2104226). The relaxed volume is 5.2% smaller. In the measured cell, the relaxed fractional coordinates put every atom within 0.11 Å of its measured place."], "notes_on_the_results": {"notes": ["Relaxed Co₂SiO₄: space group Pnma, 28 atoms in the primitive cell, 10.01 Å³ per atom, 4.97 g/cm³", "Neighbours: Co1 has 6 O (2 at 2.06, 2 at 2.10 and 2 at 2.12 Å) [CoO₆ octahedron, angles 76 to 104°]. Co2 has 6 O at 2.02 to 2.16 Å [CoO₆ octahedron, angles 75 to 104°]. Si has 4 O (1 at 1.63, 2 at 1.65 and 1 at 1.67 Å) [SiO₄ tetrahedron, angles 103 to 116°]. O1 has 1 Si at 1.67 Å and 3 Co (1 at 2.02 and 2 at 2.10 Å). O2 has 1 Si at 1.63 Å and 3 Co (2 at 2.06 and 1 at 2.07 Å). O3 has 1 Si at 1.65 Å and 3 Co (1 at 2.03, 1 at 2.12 and 1 at 2.16 Å). The shortest Co–Si distance is 2.68 Å, Co–Co 2.91 Å and Si–Si 3.51 Å.", "Elemental O couldn't be calculated in AM05, so there is no formation energy.", "Magnetism: antiferromagnetic, with no net moment. Spins are parallel out to 3.03 Å, and opposed in all of the Co1–Co2 pairs at 3.63 Å and in all at 3.68 Å. The spins form alternating (001) layers, 2.4 Å apart. The moments within atomic spheres, whose radii are about 0.4 of each atom's shortest bond and so grow with it, are Co1 ±2.31, Co2 ±2.39, O1 ±0.04, O2 ±0.14, O3 ±0.04 μB.", "This is the lowest state found from 35 collinear starts. On the structure relaxed from parallel spins, rougher runs with fewer k-points give the states these energies in meV per Co, by the share of pairs that are opposed: none of Co1–Co1 at 2.91 Å, none of Co1–Co2 at 3.01 Å, half at 3.67 Å, 3/4 of Co2–Co2 at 5.54 Å and half at 5.57 Å, −16.8; none of Co1–Co1 at 2.91 Å, none of Co1–Co2 at 3.01 Å, half at 3.67 Å, 1/4 of Co2–Co2 at 5.54 Å and half at 5.57 Å, −14.1; this order (none of Co1–Co1 at 2.91 Å, none of Co1–Co2 at 3.01 Å, all at 3.67 Å, half of Co2–Co2 at 5.54 Å and all at 5.57 Å), −13.9; parallel, 0; all of Co1–Co1 at 2.91 Å, half of Co1–Co2 at 3.01 Å, half at 3.67 Å, 1/4 of Co2–Co2 at 5.54 Å and half at 5.57 Å, +75. With each relaxed and with the full k-points, this state lies 17.8 meV per Co below parallel spins. The order that is lowest in the list has no final run to set against this one, so the pattern of the opposed spins is in doubt. The list leaves out further states, from +7.3 up.", "Band gap (AM05): none, so it is a metal. The density of states at the Fermi level, averaged over about 0.1 eV, is 0.98 per eV per atom."], "on_the_method": {"caveats": ["The order that is lowest in the list has no final run to set against this one, so the pattern of the opposed spins is in doubt."]}}, "run_times": {"this_calculation": ["The learned potential PET-OMat, first guess at the structure, which DFT may not use (28 atoms): 12 s on 4 vCPUs (Intel Xeon).", "VASP, AM05 single point, 39 runs: from 2.1 min (28 atoms, 18 k-points, spin-polarised, light settings) to 18 min (56 atoms, 24 k-points, spin-polarised, light settings) on 32 vCPUs, summing to 4.2 h.", "The learned potential PET-OMat, finite-difference Hessian to precondition DFT's relaxation, 4 runs (28 atoms): 8 to 16 s each on 4 vCPUs (Intel Xeon), summing to 53 s.", "VASP, AM05 relaxation, 4 runs (28 atoms, spin-polarised): from 18 min (90 k-points, 5 steps) to 4.2 h (90 k-points, 12 steps) on 32 vCPUs, summing to 8.3 h.", "VASP, AM05 single point with band energies (28 atoms, 180 k-points, bands at 149 k-points, spin-polarised): 21 min on 32 vCPUs (Intel Xeon).", "Together these used 409 vCPU-hours."]}}